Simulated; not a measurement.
{"formula": "BiCuS2", "space_group": "Pnma", "property": "point defect", "of": {"defect": "Ni on Cu's site"}, "method": {"name": "r²SCAN+rVV10 supercell at one k-point, searched from several starting structures in PBEsol, corrected for its size, and set against HSE06's band edges", "program": "VASP 6.6.1, with our DFT code for the band edges and the permittivity, and pydefect 0.10.1 for the correction", "known_error": "Twenty-nine levels of Ti to Cu, nearly all in tetrahedral semiconductors, were 0.2 eV from measured ones on average, but both in gaps of over 3.5 eV were 0.8 too high; formation energies were 0.5 eV off for Schottky and Frenkel pairs, nearly all in halides, and a like calculation of neutral oxygen vacancies was 0.8 eV off."}, "notes": ["Charges from +3 to −1 were calculated, in a supercell of 64 atoms whose images lie 9.9 Å apart. There, at one mean-value k-point, away from Γ, VASP relaxed 25 defect structures with PBEsol, and then, with r²SCAN+rVV10, the best at each charge that the defect held. A relaxation stops, often at its first step in the second functional, once it is predicted to gain under 4 meV more in the first or 8 meV in the second, and that gain is counted. One that runs out of steps may have up to 50 meV left. The size correction (after Kumagai and Oba) uses a static permittivity of 17 to 38 by axis.", "Where Ni has a partly filled d or f shell, its levels are less sure, since r²SCAN misplaces such a shell.", "Only the nearest neighbours are listed, so longer bonds may be left out.", "The remaining notes are on the crystal's structure and ground state.", "r²SCAN+rVV10 puts Cu's and Ag's filled d levels too high, so such a compound's gap is typically 0.6 to 1.1 eV too narrow, and can close.", "With spin–orbit coupling a gap in r²SCAN+rVV10 is usually too narrow, so it needn't be nearer the real one than the gap without."], "values": {"host_band_gap_eV": 1.3, "stable_charges": [1, 0, -1], "transition_levels": [{"charges": "+1/0", "above_valence_band_eV": 0.63, "below_conduction_band_eV": 0.67}, {"charges": "0/-1", "above_valence_band_eV": 1.05, "below_conduction_band_eV": 0.25}], "formation_energy_with_fermi_level_at_valence_band_top_eV": {"+1": 0.03, "0": 0.66, "-1": 1.71}, "formation_energy_with_fermi_level_in_mid_gap_eV": 0.66, "growth_for_these_energies": {"favours_the_defect": "most", "chemical_potentials_from_elements_at_0_K_eV": {"Ni": -0.35, "Cu": 0.0}, "in_equilibrium_with": ["elemental Cu", "solid Bi₂S₃ from the Materials Project", "solid BiCuNiS₃ from OQMD"]}, "unpaired_electrons": {"+1": 2, "0": 1, "-1": 0}, "capture_of_a_carrier": {"charge_before": 1, "captures": "electron", "zero_phonon_line_eV": 0.67, "relaxation_energy_eV": 0.13, "mean_phonon_energy_meV": 20, "huang_rhys_factor": 6.6, "classical_barrier_to_nonradiative_capture_eV": 0.54, "emission_peak_if_radiative_eV": 0.54, "emission_width_at_300_K_eV": 0.2}}, "structure": {"cell": {"a": 6.18, "b": 3.891, "c": 14.362}, "sites": [["Bi", "4c", 0.2323, 0.25, 0.0623], ["Cu", "4c", 0.2443, 0.25, 0.8285], ["S", "4c", 0.1389, 0.25, 0.4011], ["S", "4c", 0.377, 0.25, 0.6804]], "relaxed_in": "r²SCAN+rVV10", "starting_structure": "a measured one from the Crystallography Open Database"}, "ground_state": {"method": "r²SCAN+rVV10", "program": "our DFT code", "energy_above_hull_meV_per_atom": 0, "magnetic_order": "none"}, "notes_on_the_results": {"notes": ["Aligned by the mean electrostatic potential, HSE06's valence-band top lies 0.55 eV below r²SCAN+rVV10's, and its conduction-band bottom 0.03 eV above r²SCAN+rVV10's, whose gap is 0.72 eV with the supercell's settings. These values leave out spin–orbit coupling, which narrows the ground state's gap by 0.17 eV. Unless it is said below, a deep level stays put while those edges move, so its depth changes by that edge's shift.", "At a charge of +1, with two unpaired electrons and 65% of the atoms' spin on one Ni, it has 4 S at 2.24 to 2.27 Å, where Cu had 4 S at 2.27 to 2.32 Å. At a charge of 0, with one unpaired electron and 74% of the atoms' spin on one Ni, it has 4 S at 2.25 Å, where Cu had 4 S at 2.27 to 2.32 Å. At a charge of −1, it has 4 S at 2.20 to 2.27 Å, where Cu had 4 S at 2.27 to 2.32 Å.", "At a charge of +1 the defect can capture an electron from the conduction-band bottom, which frees 0.67 eV. The atoms then move, by 2.4 amu^½ Å in mass-weighted distance, and give 0.13 eV to phonons, so the emission peaks at 0.54 eV. Of that relaxation, 0.05 eV is the correction for the cell's size, mostly for the ions' polarisation beyond it. The motion and its forces are only those within the cell. By the forces that set off that motion, the phonons' mean energy is 20 meV, and so the Huang–Rhys factor is 6.6. That makes the band 0.12 eV wide at half its height in the cold, and 0.20 eV at 300 K. The two states' parabolas cross 0.54 eV up, which is the classical barrier to capture without light. Any error in HSE06's gap passes into these energies. Stiff modes rule the phonons' mean energy, so the Huang–Rhys factor is a lower bound. This isn't the light of a transition within Ni's own d or f shells, which wasn't calculated. In our tests in GaN, this method's emission peaks were 0.15 to 0.9 eV too low."]}, "run_times": {"this_property": ["Our DFT code, r²SCAN single point, 2 runs (16 atoms): 7 s (24 k-points) and 14 s (112 k-points) on 4 vCPUs (AMD EPYC).", "Our DFT code, r²SCAN single point with band energies, 2 runs (16 atoms, 80 k-points): 9 s (bands at 52 k-points) and 12 s (bands at 103 k-points) on 16 vCPUs (AMD EPYC).", "Our DFT code, r²SCAN single point with band energies, 2 runs (16 atoms): 16 s (80 k-points, bands at 22 k-points) and 18 s (64 k-points, bands at 4 k-points) on 4 vCPUs (AMD EPYC).", "Our DFT code, HSE06 single point with band energies (16 atoms, 64 k-points, bands at 5 k-points): 2.5 min on 32 vCPUs (AMD EPYC).", "Our DFT code, r²SCAN DFPT Γ-point phonons, permittivity and Born charges with their ground state (16 atoms, 80 k-points, 288-point k-mesh for the density and further k-points of its own for the field's response): 4.0 min on 16 vCPUs (AMD EPYC).", "pydefect, finite-size charge corrections, 29 runs: 2 to 4 s each on 4 vCPUs, summing to 79 s.", "Its runs, timed or not, include those on the perfect crystal, and any on an element, but not those behind its hull of competing phases."]}}